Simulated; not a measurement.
{"material": "Hf0.25Zr0.75O2, stress-free", "wanted": "its permittivity, stiffness and piezoelectric constants", "series": ["Fluorite oxides, in a cell of 32 formula units, stress-free: the host changes"], "method": "Plane-wave PAW DFT in our DFT code, at 0 K, in a neutral periodic cell of 32 formula units, Zr24Hf8O64, with a smooth cutoff centred at 570 eV (510 in HSE06). Structures were searched with the learned potential PET-MAD, and relaxed on the forces of r²SCAN+rVV10. The cations are in one fixed quasi-random arrangement. The cell's edges are relaxed and its angles held, but for the monoclinic one. Values in r²SCAN, PBEsol, LDA and HSE06 are each relaxed again in that functional, on its own lattice. Gaps are between the last filled and the first empty level on four k-points that include Γ, after a search for lower electronic states. Optical permittivities and Born charges are by perturbation theory, on k-points that our DFT code refines. The ions' harmonic response, the stiffness and the Berry phases are by finite differences on the k-point (¼, ¼, ¼), and in HSE06 on those four points.", "definitions": "Permittivities are relative and at fixed strain, stiffnesses are at fixed field, and piezoelectric constants are the proper ones. All are those of one domain, with no part from moving walls, hopping defects or a change of phase. Axes 1, 2 and 3 are x, y and z, which lie along or near each cell's a, b and c. In the polar phase a is the long axis, and c points along the polarisation as counted from the fluorite structure. The tetragonal phase has a cell like the fluorite's, and its fourfold axis is that of its largest shift, which is usually a. d33f is along c, with the plane across it clamped. A mean is a third of the trace. The effective polar frequency is that at which one vibration with all the Born charges' strength would give the ions' part of the permittivity. The shifts are means along axis 3, for a field or a strain along it, and linearity is tested only there. Coordinations are Hoppe's effective ones.", "known_errors": ["Mean errors of r²SCAN+rVV10 against measurements at room temperature, with marks that were set beforehand: monoclinic and polar fluorites' static permittivity, 17% on 4 values (mark 25%); bulk yttria-stabilised zirconia's static permittivity, 21% on 4 values (mark 20%) and 44% on 1 change with doping, which misses; doped tetragonal and cubic films' static permittivity, 41% on 6 values (mark 25%), which misses; yttria-stabilised zirconia's optical permittivity, 9% on 1 value (mark 10%).", "For HfO2 and its alloys alone, the sizes were off by these amounts: static permittivity −31 to +145% (8 values).", "For ZrO2 and its alloys alone, the sizes were off by these amounts: static permittivity −11 to +27% (6 values); optical permittivity +9% (1 value).", "Laboratories differ by up to about half on these permittivities. Stiffnesses, piezoelectric constants, strained films and uncompensated vacancies weren't checked against measurements.", "Against denser k-meshes, in one or two doped cells, the semilocal permittivities, stiffnesses and e33 moved by 0.2% at most, and the shears' e by under 2%, but the one k-point splits tetragonal HfO2's two equal principal values by up to 6%.", "In 16 polar cells VASP, along our DFT code's patterns of shifts, differed on average by 2.9% in the ions' part of ε33, 3.7% in e33 and 0.6% in C33.", "In 3 doped hafnias, the standard deviation between two or three quasi-random arrangements was 0 to 2% in the monoclinic phase's mean static permittivity, 1 to 5% in the polar one's, 18 to 39% in the tetragonal one's and 7 to 43% in e33.", "In 5 doped zirconias, the standard deviation between two or three quasi-random arrangements was 0 to 1% in the monoclinic phase's mean static permittivity, 1 to 10% in the polar one's, 2 to 7% in the tetragonal one's and 3 to 32% in e33."], "phases": {"polar orthorhombic (Pca2₁)": {"mean_static_permittivity": {"r²SCAN+rVV10": 23.9, "r²SCAN": 24.7, "PBEsol": 25.3, "LDA": 23.6, "HSE06": 23.7}, "static_permittivity_11_22_33": {"r²SCAN+rVV10": [20.7, 25.9, 25.2], "r²SCAN": [21.2, 26.9, 26.0], "PBEsol": [22.0, 27.9, 26.0], "LDA": [20.7, 26.0, 24.2], "HSE06": [20.3, 25.7, 25.1]}, "mean_optical_permittivity": {"r²SCAN+rVV10": 4.98, "r²SCAN": 4.96, "PBEsol": 5.43, "LDA": 5.42, "HSE06": 4.62}, "e33_C_per_m2": {"r²SCAN+rVV10": -1.59, "r²SCAN": -1.43, "PBEsol": -1.5, "LDA": -1.69, "HSE06": -1.38}, "e31_C_per_m2": {"r²SCAN+rVV10": -1.64, "r²SCAN": -1.9, "PBEsol": -1.55, "LDA": -1.22, "HSE06": -1.96}, "e32_C_per_m2": {"r²SCAN+rVV10": -1.78, "r²SCAN": -1.78, "PBEsol": -1.69, "LDA": -1.62, "HSE06": -1.69}, "e15_C_per_m2": {"r²SCAN+rVV10": -0.25, "r²SCAN": -0.3, "PBEsol": -0.25, "LDA": -0.18, "HSE06": -0.32}, "e24_C_per_m2": {"r²SCAN+rVV10": 0.71, "r²SCAN": 0.71, "PBEsol": 0.75, "LDA": 0.76, "HSE06": 0.62}, "d33_pm_per_V": {"r²SCAN+rVV10": -2.5, "r²SCAN": -1.8, "PBEsol": -2.4, "LDA": -3.2, "HSE06": -1.7}, "d31_pm_per_V": {"r²SCAN+rVV10": -2.4, "r²SCAN": -3.7, "PBEsol": -2.3, "LDA": -0.9, "HSE06": -4.1}, "d32_pm_per_V": {"r²SCAN+rVV10": -2.7, "r²SCAN": -2.6, "PBEsol": -2.7, "LDA": -2.6, "HSE06": -2.2}, "d15_pm_per_V": {"r²SCAN+rVV10": -2.7, "r²SCAN": -3.5, "PBEsol": -2.9, "LDA": -1.9, "HSE06": -3.7}, "d24_pm_per_V": {"r²SCAN+rVV10": 7.8, "r²SCAN": 8.0, "PBEsol": 9.0, "LDA": 8.5, "HSE06": 6.7}, "d33f_pm_per_V": {"r²SCAN+rVV10": -4.15, "r²SCAN": -3.69, "PBEsol": -4.05, "LDA": -4.45, "HSE06": -3.43}, "C11_C22_C33_GPa": {"r²SCAN+rVV10": [388, 397, 383], "r²SCAN": [365, 396, 388], "PBEsol": [375, 382, 370], "LDA": [412, 401, 381], "HSE06": [363, 410, 402]}, "C23_C13_C12_GPa": {"r²SCAN+rVV10": [129, 113, 151], "r²SCAN": [128, 106, 140], "PBEsol": [127, 114, 149], "LDA": [135, 131, 169], "HSE06": [132, 103, 139]}, "C44_C55_C66_GPa": {"r²SCAN+rVV10": [91, 93, 131], "r²SCAN": [89, 87, 126], "PBEsol": [84, 87, 125], "LDA": [89, 96, 135], "HSE06": [92, 86, 126]}, "Hill_bulk_and_shear_moduli_GPa": {"r²SCAN+rVV10": [217, 113], "r²SCAN": [210, 110], "PBEsol": [212, 106], "LDA": [229, 113], "HSE06": [213, 112]}, "gap_eV": {"r²SCAN+rVV10": 4.49, "r²SCAN": 4.48, "PBEsol": 3.95, "LDA": 3.97, "HSE06": 5.65}, "lattice_constants_A": {"r²SCAN+rVV10": [5.26, 5.05, 5.073], "r²SCAN": [5.276, 5.061, 5.088], "PBEsol": [5.25, 5.042, 5.063], "LDA": [5.206, 5.007, 5.022], "HSE06": [5.262, 5.051, 5.078]}, "what_explains_them_in_r²SCAN+rVV10": {"volume_per_cation_site_A3": 33.69, "density_g_per_cm3": 7.148, "by_element": {"Hf": {"coordination": 6.8, "bond_A": 2.134, "bader_charge_e": 2.73, "mean_born_charge_e": 5.27, "shift_against_O_pm_per_MV_per_cm": 0.76, "shift_against_O_pm_per_percent_of_strain": -1.09}, "Zr": {"coordination": 6.8, "bond_A": 2.146, "bader_charge_e": 2.69, "mean_born_charge_e": 5.36, "shift_against_O_pm_per_MV_per_cm": 0.83, "shift_against_O_pm_per_percent_of_strain": -1.17}, "O": {"coordination": 3.4, "bond_A": 2.142, "bader_charge_e": -1.35, "mean_born_charge_e": -2.67}}, "anions'_mean_polar_shift_A": 0.288, "effective_polar_frequency_per_cm": 309, "ions'_part_of_the_permittivity_33": {"linear": 20.3, "between fields of ±1 MV/cm": 20.3}, "with_the_ions_clamped": {"e33_C_per_m2": 0.65, "C33_GPa": 431}, "ions'_part_of_e33_C_per_m2": {"linear": -2.24, "between strains of ±0.5%": -2.24}}}, "tetragonal (P4₂/nmc)": {"mean_static_permittivity": {"r²SCAN+rVV10": 53.5, "r²SCAN": 65.2, "PBEsol": 56.6, "LDA": 42.8, "HSE06": 56.9}, "static_permittivity's_principal_values": {"r²SCAN+rVV10": [17.9, 70.6, 72.1], "r²SCAN": [17.7, 87.6, 90.2], "PBEsol": [19.2, 74.2, 76.3], "LDA": [19.7, 53.9, 54.9], "HSE06": [18.0, 76.3, 76.4]}, "mean_optical_permittivity": {"r²SCAN+rVV10": 5.02, "r²SCAN": 4.99, "PBEsol": 5.49, "LDA": 5.5, "HSE06": 4.67}, "Hill_bulk_and_shear_moduli_GPa": {"r²SCAN+rVV10": [199, 77]}, "gap_eV": {"r²SCAN+rVV10": 4.7, "r²SCAN": 4.71, "PBEsol": 4.11, "LDA": 4.05, "HSE06": 5.84}, "lattice_constants_A": {"r²SCAN+rVV10": [5.195, 5.073, 5.073], "r²SCAN": [5.22, 5.084, 5.084], "PBEsol": [5.176, 5.063, 5.063], "LDA": [5.109, 5.024, 5.024], "HSE06": [5.197, 5.07, 5.07]}, "share_of_Hf_and_Zr_with_eight_bonds_of_those_that_vacancies_allow": {"r²SCAN+rVV10": 1.0, "r²SCAN": 1.0, "PBEsol": 1.0, "LDA": 1.0, "HSE06": 1.0}, "what_explains_them_in_r²SCAN+rVV10": {"volume_per_cation_site_A3": 33.42, "density_g_per_cm3": 7.207, "by_element": {"Hf": {"coordination": 6.6, "bond_A": 2.143, "bader_charge_e": 2.74, "mean_born_charge_e": 5.35, "shift_against_O_pm_per_MV_per_cm": 2.76}, "Zr": {"coordination": 6.7, "bond_A": 2.155, "bader_charge_e": 2.7, "mean_born_charge_e": 5.43, "shift_against_O_pm_per_MV_per_cm": 2.56}, "O": {"coordination": 3.3, "bond_A": 2.152, "bader_charge_e": -1.35, "mean_born_charge_e": -2.7}}, "anions'_mean_tetragonal_shift_along_a_b_c_A": [0.26, 0.0, 0.0], "effective_polar_frequency_per_cm": 195, "ions'_part_of_the_permittivity_33": {"linear": 66.1, "between fields of ±1 MV/cm": 65.7}}}, "monoclinic (P2₁/c)": {"mean_static_permittivity": {"r²SCAN+rVV10": 19.1, "r²SCAN": 19.5, "PBEsol": 20.0, "LDA": 19.0, "HSE06": 18.7}, "static_permittivity's_principal_values": {"r²SCAN+rVV10": [15.6, 20.0, 21.8], "r²SCAN": [16.1, 20.2, 22.1], "PBEsol": [16.4, 20.8, 22.9], "LDA": [15.5, 19.7, 21.7], "HSE06": [15.7, 19.2, 21.0]}, "mean_optical_permittivity": {"r²SCAN+rVV10": 4.82, "r²SCAN": 4.78, "PBEsol": 5.22, "LDA": 5.22, "HSE06": 4.45}, "Hill_bulk_and_shear_moduli_GPa": {"r²SCAN+rVV10": [175, 96]}, "gap_eV": {"r²SCAN+rVV10": 4.22, "r²SCAN": 4.21, "PBEsol": 3.65, "LDA": 3.66, "HSE06": 5.36}, "lattice_constants_A": {"r²SCAN+rVV10": [5.282, 5.118, 5.22], "r²SCAN": [5.326, 5.146, 5.21], "PBEsol": [5.289, 5.12, 5.202], "LDA": [5.234, 5.076, 5.171], "HSE06": [5.318, 5.144, 5.191]}, "what_explains_them_in_r²SCAN+rVV10": {"angles_deg": [90.0, 90.0, 99.2], "volume_per_cation_site_A3": 34.83, "density_g_per_cm3": 6.915, "by_element": {"Hf": {"coordination": 6.8, "bond_A": 2.13, "bader_charge_e": 2.72, "mean_born_charge_e": 5.21, "shift_against_O_pm_per_MV_per_cm": 0.53}, "Zr": {"coordination": 6.7, "bond_A": 2.141, "bader_charge_e": 2.68, "mean_born_charge_e": 5.28, "shift_against_O_pm_per_MV_per_cm": 0.55}, "O": {"coordination": 3.4, "bond_A": 2.139, "bader_charge_e": -1.35, "mean_born_charge_e": -2.63}}, "effective_polar_frequency_per_cm": 349, "ions'_part_of_the_permittivity_33": {"linear": 15.1, "between fields of ±1 MV/cm": 15.1}}}}, "r²SCAN+rVV10_structure_of_the_polar_phase": {"cell_A": [[10.521, 0.0, 0.0], [0.0, 10.101, 0.0], [0.0, 0.0, 10.146]], "fractional_positions": {"Hf": "0.9838 0.9906 0.0003; 0.0163 0.7594 0.2499; 0.7341 0.2591 0.4997; 0.5159 0.7589 0.7503; 0.5158 0.7585 0.2495; 0.4835 0.4918 0.9994; 0.2659 0.9902 0.2500; 0.2339 0.7592 0.0004", "Zr": "0.9847 0.9915 0.5000; 0.0156 0.7589 0.7506; 0.9850 0.4917 0.0003; 0.9846 0.4914 0.4994; 0.0152 0.2586 0.7499; 0.0158 0.2576 0.2496; 0.7657 0.9920 0.7501; 0.7657 0.9912 0.2504; 0.7341 0.7580 0.0002; 0.7343 0.7584 0.5002; 0.7650 0.4915 0.7502; 0.7654 0.4916 0.2501; 0.7345 0.2588 0.0005; 0.4843 0.9905 0.0009; 0.4848 0.9913 0.5001; 0.4845 0.4920 0.5000; 0.5155 0.2589 0.7501; 0.5151 0.2585 0.2501; 0.2659 0.9910 0.7507; 0.2348 0.7587 0.5000; 0.2656 0.4921 0.7505; 0.2657 0.4923 0.2491; 0.2344 0.2576 0.9999; 0.2346 0.2583 0.4996", "O": "0.8666 0.8564 0.8753; 0.8836 0.8560 0.6247; 0.8671 0.8544 0.3740; 0.8848 0.8551 0.1248; 0.9341 0.5898 0.8185; 0.8158 0.5894 0.5681; 0.9338 0.5904 0.3176; 0.8158 0.5891 0.0678; 0.8661 0.3559 0.8743; 0.8830 0.3550 0.6237; 0.8657 0.3550 0.3746; 0.8837 0.3555 0.1244; 0.9350 0.0891 0.8201; 0.8162 0.0906 0.5685; 0.9340 0.0888 0.3184; 0.8164 0.0885 0.0682; 0.6156 0.8940 0.8745; 0.6335 0.8939 0.6251; 0.6159 0.8933 0.3743; 0.6330 0.8932 0.1252; 0.6837 0.6614 0.8180; 0.5656 0.6603 0.5708; 0.6823 0.6602 0.3187; 0.5654 0.6596 0.0699; 0.6156 0.3953 0.8751; 0.6344 0.3935 0.6243; 0.6166 0.3936 0.3750; 0.6328 0.3950 0.1241; 0.6843 0.1610 0.8186; 0.5668 0.1606 0.5680; 0.6844 0.1602 0.3198; 0.5664 0.1597 0.0692; 0.3665 0.8538 0.8751; 0.3846 0.8549 0.6253; 0.3666 0.8554 0.3738; 0.3824 0.8539 0.1252; 0.4350 0.5901 0.8190; 0.3156 0.5895 0.5686; 0.4335 0.5910 0.3188; 0.3161 0.5899 0.0668; 0.3666 0.3565 0.8747; 0.3840 0.3558 0.6242; 0.3662 0.3560 0.3738; 0.3844 0.3565 0.1236; 0.4342 0.0893 0.8196; 0.3165 0.0892 0.5688; 0.4334 0.0888 0.3178; 0.3156 0.0885 0.0700; 0.1166 0.8947 0.8763; 0.1341 0.8943 0.6249; 0.1168 0.8945 0.3738; 0.1336 0.8948 0.1250; 0.1842 0.6610 0.8206; 0.0660 0.6605 0.5692; 0.1828 0.6608 0.3181; 0.0665 0.6612 0.0698; 0.1162 0.3943 0.8742; 0.1337 0.3944 0.6242; 0.1163 0.3938 0.3738; 0.1339 0.3937 0.1240; 0.1848 0.1609 0.8177; 0.0663 0.1603 0.5684; 0.1841 0.1588 0.3180; 0.0657 0.1594 0.0674"}}, "run_times": ["one phase's search with PET-MAD, and its r²SCAN+rVV10 relaxations in our DFT code, 3 runs (96 atoms): 59 to 86 s each on 4 vCPUs (AMD EPYC).", "r²SCAN+rVV10 relaxations and responses to fields and strains, for 3 phases, in our DFT code (96 atoms): 5,110 s on 8 vCPUs (AMD EPYC).", "the phases relaxed again in r²SCAN, in our DFT code, with steps from PET-MAD (96 atoms): 170 s on 4 vCPUs (AMD EPYC).", "r²SCAN relaxations and responses to fields and strains, for 3 phases, in our DFT code (96 atoms): 2,296 s on 8 vCPUs (AMD EPYC).", "the phases relaxed again in PBEsol, in our DFT code, with steps from PET-MAD (96 atoms): 137 s on 4 vCPUs (AMD EPYC).", "PBEsol relaxations and responses to fields and strains, for 3 phases, in our DFT code (96 atoms): 1,613 s on 8 vCPUs (AMD EPYC).", "the phases relaxed again in LDA, in our DFT code, with steps from PET-MAD (96 atoms): 150 s on 4 vCPUs (AMD EPYC).", "LDA relaxations and responses to fields and strains, for 3 phases, in our DFT code (96 atoms): 1,429 s on 8 vCPUs (AMD EPYC).", "HSE06 relaxations and responses to fields and strains, for 3 phases, in our DFT code (96 atoms): 401 s on one H200."]}